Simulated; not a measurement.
{"formula": "C8H18N2O4", "space_group": "C2/m", "property": "orbital make-up of the electronic states", "method": {"name": "r²SCAN+rVV10, with Löwdin's projections of the states", "program": "our DFT code", "known_error": "In our tests on 61 crystals, our DFT code and VASP agreed within 0.05 eV on a centre and 1 point on a share nine times in ten, but another choice of orbitals often changes a share by 10 to 60% of itself, and typically moves a centre by 0.1 eV, or by 0.3 for an early metal's d and 0.7 for a metal's p."}, "notes": ["Our DFT code projects the states on free atoms' orbitals, made orthogonal by Löwdin's method, and our own script averages over energy, so counts and shares are approximate.", "A shell's centre is the mean energy of the middle 80% of its filled states, over all its element's atoms, and its marks are the means around their 10% and 90% points. Its count includes its share of the bonds, so a formally empty shell has one too.", "Energies are from the valence-band top, and states are counted down to −12 eV. A shell may have gaps between its marks, so its centre is a mean and needn't be a level. Weight in a distant band can pull a mark far out, and the centre too.", "The shares of the highest filled and the lowest empty state are means over any states that are degenerate with them. Those within 0.3 eV can differ, since a flatter band nearby can outweigh that state.", "The rest of the states lies in shells that aren't named, such as most elements' outer s, or in no orbital, as between the atoms.", "The remaining notes are on the crystal's structure and ground state.", "In a crystal of molecules, the gap in r²SCAN+rVV10 was typically 35 to 45% narrower than by G₀W₀ in our tests."], "caution": "Some of these results are doubtful; see the notes after them.", "structure": {"cell": {"a": 13.381, "b": 6.762, "c": 5.705, "beta": 102.02}, "sites": [["C", "4i", 0.1715, 0, 0.0521], ["C", "4i", 0.2524, 0, 0.9018], ["C", "8j", 0.0464, 0.3187, 0.4435], ["H", "4i", 0.0947, 0, 0.9407], ["H", "4i", 0.327, 0, 0.5646], ["H", "4i", 0.367, 0, 0.2949], ["H", "8j", 0.0242, 0.3181, 0.2479], ["H", "8j", 0.095, 0.1914, 0.5044], ["H", "8j", 0.1812, 0.1301, 0.1677], ["O", "4i", 0.2244, 0, 0.6763], ["O", "4i", 0.3451, 0, 0.0092], ["N", "4i", 0.3923, 0, 0.4853]], "relaxed_in": "r²SCAN+rVV10", "starting_structure": "a measured one from the Crystallography Open Database"}, "values": {"filled_shells": {"C 2p": {"electrons_per_atom": 2.7, "centre_eV": -4.83, "lower_mark_eV": -7.6, "upper_mark_eV": -2.6}, "H 1s": {"electrons_per_atom": 0.6, "centre_eV": -5.15, "lower_mark_eV": -9.2, "upper_mark_eV": -2.9}, "O 2p": {"electrons_per_atom": 4.7, "centre_eV": -2.44, "lower_mark_eV": -6.4, "upper_mark_eV": -0.2}, "N 2p": {"electrons_per_atom": 3.7, "centre_eV": -6.54, "lower_mark_eV": -10.2, "upper_mark_eV": -2.3}}, "shares_within_0.3_eV_of_the_valence_band_top_percent": {"O 2p": 83, "N 2p": 7, "C 2p": 6, "H 1s": 3, "the rest": 2}, "shares_within_0.3_eV_of_the_conduction_band_bottom_percent": {"C 2p": 43, "O 2p": 27, "H 1s": 16, "the rest": 13}, "shares_of_the_highest_filled_state_percent": {"O 2p": 81, "N 2p": 9, "C 2p": 6, "H 1s": 3, "the rest": 1}, "shares_of_the_lowest_empty_state_percent": {"C 2p": 43, "O 2p": 28, "H 1s": 15, "the rest": 14}}, "ground_state": {"method": "r²SCAN+rVV10", "program": "our DFT code", "energy_above_hull_meV_per_atom": 95, "magnetic_order": "none"}, "notes_on_the_results": {"notes": ["What a shell has below the lowest energy that is counted, as in the 2s bands of N, O and F, is left out, so its count can be short. That limit may run through a band here, so the marks and centres of N 2p may depend on it.", "The remaining notes are on the crystal's structure and ground state.", "Its volume ends 6% smaller than in the measured structure from which it began. The calculation leaves out thermal and zero-point expansion."]}, "run_times": {"this_property": ["Our DFT code, r²SCAN+rVV10 single point with density of states (32 atoms, 80 k-points, 810-point k-mesh for the density of states): 48 s on 16 vCPUs (Intel Xeon)."]}}